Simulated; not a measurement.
{"material": "amorphous Al₀.₈B₀.₂O₁.₀₉N₀.₂₇ on GaN", "family": "amorphous insulators on GaN and silicon carbide", "design": {"channel": "GaN", "host": "Al", "guest": "B", "share": 0.2, "nitrogen": 0.2}, "what": "one cell of amorphous Al₀.₈B₀.₂O₁.₀₉N₀.₂₇", "formula": "Al44B11N15O60", "method": "Quenched from the melt with the learned potential PET-MAD, which also gave the vibrations, and relaxed with its cell in r²SCAN (our DFT code). The gap with vibrations is from one snapshot, so its difference from the gap at rest is noisy. A gap is at Γ. It passes over one filled level for every 20 anions, and up to as many empty ones that are spread over fewer than ten atoms. The optical permittivity is from r²SCAN in VASP.", "check_against_measurements": {"summary": "Barriers for holes were compared with 18 photoemission values from three groups, mostly of simple oxides on GaN. A change of insulator within one group's values was 0.63 eV off, against 1.03 eV for predicting no change, but among the metal oxides alone it was hardly better than predicting no change. Barriers for electrons failed the same check (1.6 eV off, no better than no change), and oxynitrides, the interface's own dipole and the other properties are unchecked.", "properties": {"barrier for holes": {"bar": "missed, with an error in a change of 0.63 eV, where 0.5 was allowed and predicting no change gives 1.03", "least_change_taken_as_resolved": "0.65 eV"}}, "failed": {"barrier for electrons": "an error in a change of 1.63 eV, against a bar of 0.50 and 1.60 for predicting no change"}}, "known_limit": "Against 12 measured cases on GaN and SiC, ten of this method's conduction edges were within about 0.8 eV, as often high as low. MgO's was about 3 eV too low, and that of an oxide of Al and Ti 1.5 eV too high. So a change in the barrier for electrons between insulators was no better than predicting none.", "caveats": ["By our own rule, a cell is partly crystallised if its cations' strongest Bragg peak is over half a perfect crystal's. Glassy ones have 0.15 to 0.4 of it, and some lie between.", "The hybrid's gaps of these glasses can miss those of real films by about 2 eV either way. Silica's is 9.9 eV against a measured 8.9 (Afanas'ev and Stesmans, 2000), and MgO's barriers on GaN are 2.3 eV for holes and 0.1 for electrons, against a measured 1.2 and 2.8 (Supardan and colleagues, 2019)."], "quench_ps": 13.8, "partly_crystallised": false, "gap_ev": {"r2scan": 3.903, "hse06": 4.959, "dielectric_dependent_pbe0": 6.667, "dielectric_dependent_pbe0_with_vibrations": 6.409}, "cations": {"Al": {"anions_around": 4.273, "median_bond_angstrom": 1.813}, "B": {"anions_around": 2.909, "median_bond_angstrom": 1.409}}, "largest_force_left_ev_angstrom": 0.062, "structure_from_learned_potential": {"lattice_angstrom": [[11.421, 0.0, 0.0], [0.0, 11.421, 0.0], [0.0, 0.0, 11.421]], "sites_fractional": [["Al", 0.3781, 0.5902, 0.3761], ["Al", 0.0482, 0.9379, 0.61], ["Al", 0.73, 0.4432, 0.3412], ["O", 0.9844, 0.037, 0.1368], ["O", 0.5366, 0.1137, 0.3928], ["Al", 0.4072, 0.8188, 0.3539], ["Al", 0.9258, 0.5871, 0.2199], ["Al", 0.2401, 0.1564, 0.5208], ["N", 0.22, 0.9923, 0.5836], ["N", 0.7136, 0.1549, 0.2216], ["O", 0.7881, 0.9163, 0.6357], ["Al", 0.0124, 0.7939, 0.3813], ["O", 0.3038, 0.5547, 0.5079], ["O", 0.6301, 0.7288, 0.6138], ["O", 0.4369, 0.4494, 0.0405], ["N", 0.6281, 0.8263, 0.8082], ["O", 0.8801, 0.4726, 0.3198], ["Al", 0.7813, 0.8183, 0.268], ["Al", 0.0023, 0.2031, 0.6302], ["N", 0.187, 0.0625, 0.9716], ["Al", 0.4247, 0.9142, 0.086], ["N", 0.7405, 0.3332, 0.8226], ["O", 0.7892, 0.3234, 0.0953], ["O", 0.3899, 0.4559, 0.3103], ["O", 0.2758, 0.652, 0.8767], ["Al", 0.8077, 0.9394, 0.4715], ["O", 0.9668, 0.9097, 0.4781], ["O", 0.0531, 0.6299, 0.8866], ["O", 0.0963, 0.7298, 0.4942], ["B", 0.7891, 0.3317, 0.7092], ["O", 0.7631, 0.4239, 0.6343], ["O", 0.8563, 0.8282, 0.1154], ["O", 0.8561, 0.672, 0.6427], ["Al", 0.0144, 0.6753, 0.6149], ["O", 0.173, 0.1822, 0.2275], ["O", 0.4951, 0.9889, 0.9651], ["Al", 0.7948, 0.0705, 0.6644], ["O", 0.0833, 0.1795, 0.4962], ["O", 0.7568, 0.0885, 0.501], ["Al", 0.8257, 0.5479, 0.5576], ["Al", 0.6379, 0.6993, 0.4625], ["O", 0.1422, 0.6204, 0.678], ["B", 0.555, 0.7264, 0.1938], ["Al", 0.252, 0.6842, 0.5863], ["O", 0.4986, 0.63, 0.1512], ["O", 0.3065, 0.8278, 0.0585], ["O", 0.6413, 0.7353, 0.0015], ["Al", 0.6385, 0.2109, 0.8674], ["Al", 0.7932, 0.7301, 0.0131], ["Al", 0.4077, 0.2042, 0.6995], ["O", 0.3111, 0.1127, 0.7973], ["Al", 0.2745, 0.321, 0.2712], ["B", 0.1595, 0.9474, 0.9264], ["Al", 0.3469, 0.4344, 0.5979], ["N", 0.6966, 0.5486, 0.4602], ["Al", 0.0012, 0.8868, 0.1163], ["O", 0.2182, 0.9009, 0.8309], ["O", 0.303, 0.8073, 0.4985], ["Al", 0.3074, 0.3698, 0.014], ["O", 0.4551, 0.9351, 0.721], ["O", 0.893, 0.7167, 0.3143], ["N", 0.9346, 0.2297, 0.2807], ["N", 0.4805, 0.6815, 0.8864], ["B", 0.7001, 0.222, 0.1173], ["O", 0.6846, 0.0796, 0.7869], ["Al", 0.6843, 0.1702, 0.3802], ["O", 0.9873, 0.4663, 0.1288], ["Al", 0.1013, 0.1374, 0.0939], ["Al", 0.0008, 0.7698, 0.8536], ["O", 0.3036, 0.7058, 0.3024], ["Al", 0.4676, 0.1656, 0.0706], ["Al", 0.0309, 0.4801, 0.3898], ["O", 0.9748, 0.5257, 0.5271], ["O", 0.0848, 0.8267, 0.2425], ["O", 0.8199, 0.599, 0.1005], ["B", 0.4627, 0.0623, 0.4757], ["O", 0.8485, 0.2363, 0.6651], ["N", 0.4261, 0.266, 0.1963], ["O", 0.9664, 0.059, 0.6693], ["O", 0.2275, 0.3999, 0.1439], ["Al", 0.5147, 0.581, 0.0049], ["O", 0.4429, 0.1123, 0.5806], ["N", 0.2847, 0.2774, 0.6198], ["O", 0.6767, 0.3212, 0.427], ["O", 0.6402, 0.4493, 0.214], ["O", 0.412, 0.0464, 0.1642], ["B", 0.3769, 0.68, 0.8144], ["Al", 0.2065, 0.7437, 0.9837], ["O", 0.3092, 0.2034, 0.3907], ["N", 0.6516, 0.4995, 0.9552], ["Al", 0.1238, 0.4871, 0.0674], ["Al", 0.0747, 0.2256, 0.3433], ["Al", 0.9403, 0.3162, 0.1431], ["O", 0.2483, 0.4419, 0.7258], ["O", 0.0314, 0.2576, 0.0384], ["O", 0.193, 0.4439, 0.9353], ["Al", 0.7338, 0.4694, 0.0887], ["Al", 0.4839, 0.4149, 0.1926], ["O", 0.512, 0.243, 0.7941], ["O", 0.1358, 0.3699, 0.3659], ["O", 0.8464, 0.7613, 0.8677], ["O", 0.0232, 0.8164, 0.7047], ["O", 0.1648, 0.6374, 0.0909], ["B", 0.5841, 0.7504, 0.8968], ["O", 0.6666, 0.7247, 0.2288], ["B", 0.2748, 0.13, 0.9143], ["B", 0.6934, 0.4238, 0.8816], ["Al", 0.4115, 0.136, 0.2906], ["Al", 0.1724, 0.6964, 0.2301], ["O", 0.8345, 0.9615, 0.3088], ["N", 0.3743, 0.7044, 0.6937], ["Al", 0.8668, 0.0939, 0.2328], ["O", 0.3367, 0.219, 0.9746], ["N", 0.3895, 0.9709, 0.4258], ["Al", 0.63, 0.4214, 0.5401], ["O", 0.0854, 0.3041, 0.7088], ["Al", 0.3046, 0.9705, 0.729], ["Al", 0.1686, 0.5515, 0.8179], ["Al", 0.7589, 0.7836, 0.7146], ["Al", 0.5691, 0.9727, 0.8302], ["N", 0.6171, 0.2079, 0.0246], ["O", 0.4893, 0.8328, 0.2125], ["O", 0.4948, 0.4152, 0.5969], ["O", 0.7164, 0.8245, 0.42], ["O", 0.4924, 0.6953, 0.408], ["Al", 0.5119, 0.785, 0.6949], ["N", 0.077, 0.858, 0.9741], ["B", 0.1974, 0.3355, 0.6911], ["O", 0.0733, 0.596, 0.296], ["B", 0.2978, 0.9257, 0.5049]]}, "structure_after_r2scan": {"lattice_angstrom": [[11.4, -0.2, 0.158], [-0.2, 11.417, -0.049], [0.158, -0.049, 11.46]], "sites_fractional": [["Al", 0.3735, 0.5953, 0.377], ["Al", 0.0442, 0.9397, 0.6089], ["Al", 0.7259, 0.4432, 0.3404], ["O", 0.9876, 0.0368, 0.1343], ["O", 0.5321, 0.1123, 0.3906], ["Al", 0.4151, 0.8223, 0.3476], ["Al", 0.9283, 0.5872, 0.2186], ["Al", 0.2352, 0.1561, 0.5211], ["N", 0.2148, 0.9966, 0.5833], ["N", 0.7136, 0.1463, 0.217], ["O", 0.7861, 0.9152, 0.6332], ["Al", 0.0051, 0.8018, 0.3781], ["O", 0.3096, 0.552, 0.5125], ["O", 0.6328, 0.7282, 0.6142], ["O", 0.4421, 0.4504, 0.0387], ["N", 0.6273, 0.8236, 0.8103], ["O", 0.8768, 0.4741, 0.32], ["Al", 0.7834, 0.8166, 0.265], ["Al", 0.9991, 0.2044, 0.6299], ["N", 0.1908, 0.0656, 0.9683], ["Al", 0.4251, 0.919, 0.087], ["N", 0.752, 0.332, 0.8244], ["O", 0.7917, 0.3199, 0.0966], ["O", 0.3859, 0.4608, 0.3114], ["O", 0.2688, 0.6592, 0.8765], ["Al", 0.806, 0.9394, 0.4698], ["O", 0.965, 0.9191, 0.4754], ["O", 0.0424, 0.6247, 0.8823], ["O", 0.0785, 0.7317, 0.4831], ["B", 0.7887, 0.3295, 0.7063], ["O", 0.7543, 0.4184, 0.6333], ["O", 0.8582, 0.8284, 0.1122], ["O", 0.8543, 0.6698, 0.643], ["Al", 0.0152, 0.6755, 0.61], ["O", 0.1724, 0.1877, 0.2267], ["O", 0.4924, 0.9859, 0.9619], ["Al", 0.7928, 0.0689, 0.6626], ["O", 0.0803, 0.1811, 0.4954], ["O", 0.7507, 0.0849, 0.4986], ["Al", 0.8207, 0.5454, 0.5582], ["Al", 0.636, 0.6962, 0.4649], ["O", 0.1404, 0.6221, 0.6765], ["B", 0.5562, 0.726, 0.1926], ["Al", 0.2696, 0.6739, 0.6066], ["O", 0.4974, 0.6254, 0.1578], ["O", 0.3011, 0.8328, 0.0722], ["O", 0.6445, 0.7261, 0.0011], ["Al", 0.6419, 0.2099, 0.8675], ["Al", 0.7971, 0.7261, 0.0123], ["Al", 0.4194, 0.2229, 0.6876], ["O", 0.3195, 0.1225, 0.7944], ["Al", 0.2731, 0.3241, 0.2702], ["B", 0.1644, 0.9497, 0.9213], ["Al", 0.3446, 0.4311, 0.5979], ["N", 0.6881, 0.5438, 0.4636], ["Al", 0.0046, 0.8871, 0.1136], ["O", 0.2265, 0.9062, 0.8264], ["O", 0.2925, 0.8026, 0.53], ["Al", 0.3084, 0.3759, 0.0113], ["O", 0.4568, 0.9297, 0.7174], ["O", 0.8918, 0.7169, 0.3079], ["N", 0.9324, 0.2294, 0.2811], ["N", 0.4751, 0.6835, 0.9031], ["B", 0.7007, 0.2168, 0.1163], ["O", 0.6847, 0.0779, 0.7863], ["Al", 0.6848, 0.165, 0.377], ["O", 0.9873, 0.4648, 0.1286], ["Al", 0.1051, 0.1401, 0.092], ["Al", 0.0021, 0.7671, 0.8502], ["O", 0.301, 0.7132, 0.3106], ["Al", 0.4651, 0.1746, 0.072], ["Al", 0.0283, 0.4816, 0.389], ["O", 0.97, 0.5203, 0.5282], ["O", 0.0845, 0.8312, 0.2396], ["O", 0.825, 0.5977, 0.0993], ["B", 0.4573, 0.0585, 0.4749], ["O", 0.8451, 0.2358, 0.657], ["N", 0.4267, 0.2738, 0.1975], ["O", 0.9621, 0.0601, 0.6702], ["O", 0.2308, 0.4045, 0.1439], ["Al", 0.5255, 0.5826, 0.0088], ["O", 0.4363, 0.1112, 0.5796], ["N", 0.2787, 0.2765, 0.6223], ["O", 0.6741, 0.3164, 0.4228], ["O", 0.6412, 0.45, 0.2128], ["O", 0.4139, 0.0516, 0.1662], ["B", 0.3805, 0.6734, 0.8243], ["Al", 0.208, 0.7496, 0.9876], ["O", 0.3081, 0.2023, 0.3911], ["N", 0.6595, 0.4974, 0.9556], ["Al", 0.1272, 0.4885, 0.0718], ["Al", 0.0713, 0.2272, 0.344], ["Al", 0.9419, 0.3142, 0.1436], ["O", 0.2454, 0.4444, 0.7263], ["O", 0.0352, 0.2574, 0.039], ["O", 0.1954, 0.4485, 0.9371], ["Al", 0.7398, 0.4646, 0.0875], ["Al", 0.4826, 0.4259, 0.192], ["O", 0.523, 0.2442, 0.7881], ["O", 0.1343, 0.3731, 0.3657], ["O", 0.8465, 0.7622, 0.8665], ["O", 0.0232, 0.8171, 0.7025], ["O", 0.1622, 0.6417, 0.0919], ["B", 0.5832, 0.7492, 0.9013], ["O", 0.6664, 0.7259, 0.2253], ["B", 0.2803, 0.1353, 0.9104], ["B", 0.7024, 0.423, 0.881], ["Al", 0.4142, 0.1455, 0.2906], ["Al", 0.1733, 0.7038, 0.2312], ["O", 0.8356, 0.9606, 0.3069], ["N", 0.3925, 0.6794, 0.703], ["Al", 0.8677, 0.0916, 0.2295], ["O", 0.3402, 0.2255, 0.9748], ["N", 0.3868, 0.9598, 0.4327], ["Al", 0.6255, 0.4101, 0.5401], ["O", 0.079, 0.3057, 0.7122], ["Al", 0.3108, 0.9827, 0.7229], ["Al", 0.1625, 0.5524, 0.8188], ["Al", 0.7608, 0.7826, 0.7151], ["Al", 0.5676, 0.9694, 0.8281], ["N", 0.6178, 0.2077, 0.0248], ["O", 0.4934, 0.8337, 0.2063], ["O", 0.4879, 0.385, 0.5999], ["O", 0.7182, 0.8197, 0.4182], ["O", 0.4911, 0.7005, 0.4088], ["Al", 0.5154, 0.7829, 0.6953], ["N", 0.0814, 0.8571, 0.9701], ["B", 0.1927, 0.3357, 0.6936], ["O", 0.0739, 0.595, 0.2923], ["B", 0.292, 0.9186, 0.5144]]}, "run_times": ["r²SCAN and HSE06 on the channel's crystal in our DFT code (4 atoms): 11 s on 16 vCPUs (Intel Xeon).", "melt, quench and vibrations of the glass with PET-MAD, 6 runs (130 atoms): 2,277 to 3,212 s each on 4 vCPUs (AMD EPYC).", "r²SCAN relaxation of the glass in our DFT code, 6 runs (130 atoms): 185 to 742 s each on 16 vCPUs (Intel Xeon).", "levels of the glass in our DFT code, once with HSE06 and twice with dielectric-dependent PBE0, 6 runs (130 atoms): 253 to 507 s each on 16 vCPUs (Intel Xeon).", "melt and quench of the insulator on the channel with PET-MAD, 10 runs (318 atoms): 1,314 to 1,953 s each on 16 vCPUs (AMD EPYC, Intel Xeon).", "r²SCAN relaxation of the stack in our DFT code, 10 runs (408 atoms): 375 to 2,450 s each on 16 vCPUs (Intel Xeon)."]}